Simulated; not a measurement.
{"formula": "C26H28CoN6O8", "space_group": "P-1", "property": "Bader charges", "method": {"name": "r²SCAN+rVV10, with Bader's analysis of the density", "program": "our DFT code", "known_error": "In our tests on over 100 crystals, our DFT code's and VASP's mean charges of an element differed by 0.01 e in the median, and by about 0.3 e at most, in perchlorates, where our DFT code's match a calculation with all the electrons."}, "notes": ["Sites are numbered by element in the order of the structure's list, and are given only where an element's atoms differ by 0.05 e or more.", "A Bader charge is not an oxidation state: in a salt it's usually smaller, and in an alloy it also counts how the atoms share the space.", "Our own script averages the atoms' charges, and gives any maximum of the density on a bond between two like atoms of a non-metal or metalloid to those atoms.", "The remaining notes are on the crystal's structure and ground state.", "Without a U, the gap in r²SCAN+rVV10 of a compound with moments on an open d shell can be several times too narrow.", "r²SCAN+rVV10 can choose the wrong magnetic order, or give one to a crystal that really has none."], "caution": "The crystal's structure or ground state is in some doubt; see the notes after the results.", "structure": {"cell": {"a": 7.019, "b": 7.554, "c": 12.977, "alpha": 83.83, "beta": 76.97, "gamma": 73.21}, "sites": [["N", "2i", 0.0799, 0.7226, 0.6117], ["N", "2i", 0.1136, 0.7168, 0.9611], ["N", "2i", 0.3818, 0.2791, 0.0795], ["H", "2i", 0.0906, 0.7826, 0.8046], ["H", "2i", 0.1292, 0.4026, 0.3208], ["H", "2i", 0.1073, 0.2899, 0.575], ["H", "2i", 0.1505, 0.6256, 0.1129], ["H", "2i", 0.1771, 0.5895, 0.2839], ["H", "2i", 0.1906, 0.919, 0.1457], ["H", "2i", 0.1835, 0.9514, 0.3726], ["H", "2i", 0.2755, 0.0865, 0.083], ["H", "2i", 0.3125, 0.4786, 0.7406], ["H", "2i", 0.3638, 0.3338, 0.1508], ["H", "2i", 0.3897, 0.3482, 0.4345], ["H", "2i", 0.4562, 0.2379, 0.8714], ["H", "2i", 0.4692, 1.0091, 0.234], ["H", "2i", 0.526, 0.2002, 0.0533], ["Co", "1a", 0, 0, 0], ["C", "2i", 0.1305, 0.1206, 0.7691], ["C", "2i", 0.1556, 0.6756, 0.859], ["C", "2i", 0.1876, 0.5872, 0.0313], ["C", "2i", 0.2161, 0.7561, 0.5523], ["C", "2i", 0.2627, 0.2381, 0.5859], ["C", "2i", 0.2788, 0.5053, 0.824], ["C", "2i", 0.302, 0.1411, 0.6802], ["C", "2i", 0.3116, 0.4115, 0.003], ["C", "2i", 0.3383, 0.8997, 0.3838], ["C", "2i", 0.3591, 0.3721, 0.8961], ["C", "2i", 0.3804, 0.7957, 0.4761], ["C", "2i", 0.4202, 0.2713, 0.5074], ["C", "2i", 0.5023, 0.0694, 0.6935], ["O", "2i", 0.0471, 0.8363, 0.2494], ["O", "2i", 0.1754, 0.0636, 0.8578], ["O", "2i", 0.2407, 0.4571, 0.2915], ["O", "2i", 0.2431, 0.97, 0.0745]], "relaxed_in": "r²SCAN+rVV10", "starting_structure": "a measured one from the Crystallography Open Database"}, "values": {"mean_charges_e": {"N": -1.3, "H": 0.3, "Co": 1.42, "C": 0.32, "O": -1.26}, "charges_of_unlike_sites_e": {"N1": -1.31, "N2": -1.35, "N3": -1.24, "H1": 0.07, "H2": 0.61, "H3": 0.08, "H4": 0.09, "H5": 0.61, "H6": 0.64, "H7": 0.12, "H8": 0.62, "H9": 0.07, "H10": 0.46, "H11": 0.13, "H12": 0.09, "H13": 0.08, "H14": 0.45, "C1": 1.72, "C2": 0.52, "C3": 0.55, "C4": 0.93, "C5": -0.02, "C6": -0.02, "C7": -0.03, "C8": 0.42, "C9": 0.0, "C10": -0.01, "C11": 0.08, "C12": -0.02, "C13": -0.01}, "mean_basin_volumes_Å3": {"N": 16.5, "H": 4.5, "Co": 9.1, "C": 10.2, "O": 17.1}}, "ground_state": {"method": "r²SCAN+rVV10", "program": "our DFT code", "energy_above_hull_meV_per_atom": 176, "magnetic_order": "ferromagnetic", "kind_of_order_is_decided_in_this_method": false}, "notes_on_the_results": {"notes": ["The remaining notes are on the crystal's structure and ground state.", "Its volume ends 6% smaller than in the measured structure from which it began. The calculation leaves out thermal and zero-point expansion.", "The magnetic order is undecided, since the lowest states are too close to rank with confidence. The spins lie 7.0 Å or more apart and hardly couple, so they would be paramagnetic at all but the lowest temperatures."]}, "run_times": {"this_property": ["Our DFT code, r²SCAN+rVV10 single point with Bader charges (69 atoms, 80 k-points, spin-polarised): 5.8 min on 16 vCPUs (Intel Xeon)."]}}